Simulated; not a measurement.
{"formula": "Ti2Ta8Ir", "space_group": "C2/m", "property": "plasma frequency and Fermi velocity", "method": {"name": "r²SCAN", "program": "The DFT code and BoltzTraP2 26.3.1", "known_error": "In our tests on 28 metals, its plasma frequencies missed the measured ones by 13% in the median and were mostly too high, most of all in the magnets Fe and FeSn, at 1.7 and 2.6 times the measured."}, "notes": ["BoltzTraP2 interpolated the bands from 6202 irreducible k-points. The sums over the Fermi surface are at 300 K, without spin–orbit coupling. The plasma frequency is Drude's, unscreened. All electrons are taken to have one mean free path λ, which isn't calculated. Correlations that make electrons heavier are left out.", "These are the figures of the magnetic order that is given, and can change much with that order."], "caution": "The crystal's structure or ground state is in some doubt; see the notes after the results.", "structure": {"cell": {"a": 15.328, "b": 4.604, "c": 5.399, "beta": 90.13}, "sites": [["Ti", "4i", 0.3618, 0, 0.1866], ["Ta", "4i", 0.0899, 0, 0.5529], ["Ta", "4i", 0.1792, 0, 0.0902], ["Ta", "4i", 0.2725, 0, 0.641], ["Ta", "4i", 0.4554, 0, 0.7283], ["Ir", "2a", 0, 0, 0]], "relaxed_in": "r²SCAN", "starting_structure": "a calculated one from the Alexandria database"}, "values": {"plasma_frequency_eV": 4.13, "rms_fermi_velocity_1e5_m_per_s": 3.24, "resistivity_times_mean_free_path_1e-16_ohm_m2": 10.2, "lowest_plasma_frequency_eV": 3.73, "highest_plasma_frequency_eV": 4.71, "resistivity_times_mean_free_path_along_best_axis_1e-16_ohm_m2": 8.27, "resistivity_times_mean_free_path_along_worst_axis_1e-16_ohm_m2": 11.7}, "ground_state": {"method": "r²SCAN", "program": "dft", "energy_above_hull_meV_per_atom": 80, "magnetic_order": "antiferromagnetic", "kind_of_order_is_decided_in_this_method": false}, "notes_on_the_results": {"notes": ["The plasma frequency is 4.71 eV at 7° from the normal to the bc plane, 3.87 at 7° from c and 3.73 along b, with a root mean square of 4.13. On their own k-mesh, these sums have 1.08 states per eV and atom at the Fermi level.", "The resistivity times λ is 8.27 × 10⁻¹⁶ Ω m² at 11° from the normal to the bc plane, 11.4 at 11° from c and 11.7 along b, with a harmonic mean of 10.2.", "The remaining notes are on the crystal's structure and ground state.", "The magnetic order is undecided, since the lowest states are too close to rank with confidence. DFT often gives a metal weak moments that the real one lacks, so this one's may not be real."]}, "run_times": {"this_property": ["r²SCAN single point with band energies, 22 runs (11 atoms, 480 k-points, spin-polarised): from 58 s (bands at 620 k-points) to 1.8 min (bands at 621 k-points) on 16 vCPUs (AMD EPYC), summing to 34 min.", "BoltzTraP2, band interpolation and Boltzmann transport, 4 runs (11 atoms, 20 bands): from 7 s (113 irreducible k-points) to 45 s (2,261 irreducible k-points) on 4 vCPUs (AMD EPYC), summing to 73 s.", "BoltzTraP2, band interpolation and Boltzmann transport (11 atoms, 20 bands, 6,202 irreducible k-points): 99 s on 32 vCPUs (AMD EPYC).", "Together these used 9.9 vCPU-hours."]}}